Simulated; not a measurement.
{"molecule": "MgFCl", "what": "The cross section and rate for the ionisation of chlorofluoromagnesium by electrons, with its polarisability, in the gas", "formula": "ClFMg", "about": "Each species is calculated as one molecule in vacuum, in its lowest form found. Molecules are chosen to fill series, and some have never been made.", "series": ["The ions of MFCl, in the gas", "The ions of MgClX, in the gas", "The ions of MgFX, in the gas", "The ions of MgF₂₋ₙClₙ, in the gas"], "method": {"structure": "The lowest form found of the neutral, a singlet, from starts that the learned potential OrbMol-v2 proposed. It was relaxed in ωB97X-D3(BJ), in PySCF.", "cross_section": "The binary-encounter-Bethe (BEB) model of Kim and Rudd (Phys. Rev. A 50, 3954), a formula with no fitted constant, on the binding and kinetic energies of Hartree–Fock orbitals from PySCF 2.15.1. Those are in def2-TZVP. The level with the largest share (95%) of the orbital that ωB97X-D3(BJ)'s ion lacks is moved to ωB97M-V's vertical ionisation energy, as is any that lies above that, and the others keep Hartree–Fock's energies, which are often too deep. The rates depend strongly on those levels, so they're rougher than the peak. It's the total over all the ions that a collision gives, but leaves out excitation followed by autoionisation. Orbitals of like energies are listed together. Atoms beyond Ne have that basis uncontracted, and SBKJC core potentials, after Huo and Kim (Chem. Phys. Lett. 319, 576). Ionisation from those cores is left out.", "on_G₀W₀'s_levels": "The same sum, on ωB97X-D3(BJ)'s orbitals in that basis, with their binding energies from PySCF's G₀W₀ (density-fitted, by analytic continuation), and with no level moved. Each estimates a band of the photoelectron spectrum, without spin–orbit coupling, though beyond about 20 eV a real band often breaks up into satellites. Levels that DFT puts deeper than 40 eV only keep DFT's energies, and are marked so. A level's make-up is Löwdin's, in the free atoms' orbitals.", "dipole_and_polarisability": "ωB97M-V without its VV10 term, in PySCF, with all electrons in x2c-TZVPPall and diffuse functions. The polarisability is the electronic part alone, from the dipole in small static fields."}, "checks_against_measurements": ["On 13 measured peak cross sections of main-group molecules (etchants, CO2 and halides of Si, Ga, Ge and Sn), BEB on Hartree–Fock's levels is off by a mean of 1.54 Å² (20.6%), and it misses the limits that were set beforehand (20% in values, 50% in their differences, and 85% of those with the right sign). Its mean signed error is -9.8%, and its largest is 3.71 Å². Its differences between related molecules are 38% off, and 10 of the 11 that are clearly not zero have the right sign. On those 13, BEB on G₀W₀'s levels is off by 22.7%, and misses the limits too. On 7 more (alcohols, oxides of nitrogen and C2H2), which are too few to judge, the two are off by 12.5% and 20.6%, or 16.1% and 19.5% with a rough value for SiMe4.", "The rates, and the cross sections away from the peak, aren't checked.", "On 240 measured photoelectron bands up to 20 eV, of 50 small closed-shell molecules with no metal (matched in order), G₀W₀ is off by a mean of 0.24 eV (1.6%) and at most 1.0 eV, which passes the limit of 3% that was set beforehand. On 58 measured first bands of closed shells, many with heavy atoms, G₀W₀ is off by a mean of 0.15 eV (1.3%) and at most 0.5 eV, which passes the limit of 3% that was set beforehand. Radicals' aren't checked.", "On 16 measured polarisabilities (of hydrides, halides, three metallocenes and OsO4), ωB97M-V is off by a mean of 0.31 Å³ (3.6%), which passes the limit of 6% that was set beforehand, as do its trends. It had no case like this one, so this counts as unchecked."], "vertical_ionisation_energy_eV": {"ωB97M-V": 11.87, "PBE0-D3(BJ)": 11.7, "r²SCAN-D4": 11.45, "B2GP-PLYP-D3(BJ)": 11.81, "CCSD(T)": 11.84}, "Hartree–Fock_orbitals_[binding_eV,kinetic_eV,electrons]": [[12.3, 21.7, 4, "moved to the ionisation energy"], [13.4, 22.2, 2], [15.5, 79.3, 4], [16.3, 78.0, 2], [28.6, 14.3, 2], [40.2, 104.9, 2], [713.1, 1013.4, 2]], "BEB_cross_section_Å²": {"12 eV": 0.0272, "15 eV": 0.795, "20 eV": 2.38, "30 eV": 4.44, "50 eV": 6.08, "70 eV": 6.44, "100 eV": 6.27, "200 eV": 5.02, "500 eV": 2.99, "1000 eV": 1.82}, "its_peak": {"eV": 74, "Å²": 6.44}, "BEB_rate_coefficient_for_Maxwellian_electrons_m³_per_s": {"kT = 2 eV": {"value": 1e-16, "with_the_methods'_highest_and_lowest_ionisation_energies": [1e-16, 1.3e-16]}, "kT = 3 eV": {"value": 1.1e-15, "with_the_methods'_highest_and_lowest_ionisation_energies": [1.1e-15, 1.2e-15]}, "kT = 5 eV": {"value": 7.9e-15, "with_the_methods'_highest_and_lowest_ionisation_energies": [7.9e-15, 8.8e-15]}, "kT = 10 eV": {"value": 4.4e-14, "with_the_methods'_highest_and_lowest_ionisation_energies": [4.4e-14, 4.7e-14]}}, "on_G₀W₀'s_levels": {"G₀W₀_levels_[binding_eV,kinetic_eV,electrons,make-up]": [[11.9, 21.9, 4, "99% Cl 3p"], [13.0, 27.1, 2, "86% Cl 3p"], [13.9, 79.6, 4, "98% F 2p"], [14.7, 73.9, 2, "87% F 2p"], [24.4, 14.4, 2, "95% Cl 3s"], [34.8, 105.9, 2, "96% F 2s"], [671.6, 1012.9, 2, "100% F 1s", "DFT's"]], "BEB_cross_section_Å²": {"12 eV": 0.0155, "15 eV": 0.894, "20 eV": 2.63, "30 eV": 4.85, "50 eV": 6.62, "70 eV": 6.98, "100 eV": 6.8, "200 eV": 5.43, "500 eV": 3.23, "1000 eV": 1.96}, "its_peak": {"eV": 74, "Å²": 6.99}, "BEB_rate_coefficient_for_Maxwellian_electrons_m³_per_s": {"kT = 2 eV": 1.1e-16, "kT = 3 eV": 1.2e-15, "kT = 5 eV": 8.7e-15, "kT = 10 eV": 4.8e-14}, "agreement": "Its first level, at 11.92 eV, is within 1% of ωB97M-V's vertical ionisation energy without its spin–orbit shift. Its peak is 8% above that on Hartree–Fock's levels, and its rate at kT = 3 eV is 10% above theirs."}, "in_ωB97M-V": {"dipole_moment_D": 0.07, "mean_polarisability_Å³": 4.98}, "atoms_in_ωB97X-D3(BJ)_Å": "Mg 0.000 0.000 0.000; F -1.403 0.494 0.924; Cl 1.737 -0.612 -1.143", "run_times": ["ωB97X-D3(BJ) relaxations of a neutral species, with its vibrations, and its single points in four functionals and with spin–orbit coupling, and its ions at that structure, its Hartree–Fock orbitals and its dipole in small fields, in PySCF (3 atoms): 77 s on 4 vCPUs (AMD EPYC).", "ωB97X-D3(BJ) single points of a neutral and its cation, with the neutral's Hartree–Fock orbitals and G0W0 levels, in PySCF (3 atoms): 17 s on 4 vCPUs (AMD EPYC)."]}